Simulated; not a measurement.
{"formula": "LaIrGa2", "space_group": "P2_1/m", "property": "Bader charges", "method": {"name": "r²SCAN, with Bader's analysis of the density", "program": "our DFT code", "known_error": "In our tests on over 100 crystals, our DFT code's and VASP's mean charges of an element differed by 0.01 e in the median, and by about 0.3 e at most, in perchlorates, where our DFT code's match a calculation with all the electrons."}, "notes": ["A Bader charge is not an oxidation state: in a salt it's usually smaller, and in an alloy it also counts how the atoms share the space.", "Our own script averages the atoms' charges, and gives any maximum of the density on a bond between two like atoms of a non-metal or metalloid to those atoms.", "Electrons between the atoms, as in an electride, count as an atom's unless the density has a maximum there.", "The values leave out spin–orbit coupling."], "structure": {"cell": {"a": 4.265, "b": 7.115, "c": 5.647, "beta": 108.66}, "sites": [["La", "2e", 0.0603, 0.25, 0.1326], ["Ir", "2e", 0.8106, 0.25, 0.5803], ["Ga", "4f", 0.3569, 0.0567, 0.6852]], "relaxed_in": "r²SCAN", "starting_structure": "a calculated one from the Alexandria database"}, "values": {"mean_charges_e": {"La": 1.48, "Ir": -1.56, "Ga": 0.04}, "mean_basin_volumes_Å3": {"La": 21.9, "Ir": 24.1, "Ga": 17.6}}, "ground_state": {"method": "r²SCAN", "program": "our DFT code", "energy_above_hull_meV_per_atom": 44, "magnetic_order": "none"}, "run_times": {"this_property": ["Our DFT code, r²SCAN single point with Bader charges (8 atoms, 540 k-points): 15 s on 16 vCPUs (AMD EPYC)."]}}